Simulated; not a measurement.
{"formula": "Sr2In3Ga", "space_group": "Cm", "property": "electric field gradients and quadrupole couplings", "method": {"name": "r²SCAN", "program": "dft", "known_error": "In our tests on 74 crystals, 83 quadrupole couplings of various elements lay typically 10% from the measured ones, and within 25% four times in five, though small ones can be far off."}, "notes": ["The gradients are for atoms at rest. Vzz is the tensor's principal value of largest size. A coupling is the size of eQVzz/h, for the isotope's tabulated quadrupole moment Q (Stone, IAEA, INDC(NDS)-0833, 2021). A site's number counts its element's sites in the structure's order.", "Spin–orbit coupling is left out, which can move the gradients at and beside In. In our tests it moved some heavy elements' by next to nothing, and Bi's in Bi₂Se₃ by over half."], "structure": {"cell": {"a": 11.635, "b": 5.027, "c": 8.097, "beta": 134.13}, "sites": [["Sr", "2a", 0, 0, 0], ["Sr", "2a", 0.0876, 0, 0.5866], ["In", "2a", 0.3754, 0, 0.1883], ["In", "2a", 0.3937, 0, 0.59], ["In", "2a", 0.7064, 0, 0.3885], ["Ga", "2a", 0.7078, 0, 0.0268]], "relaxed_in": "r²SCAN", "starting_structure": "a calculated one from the Alexandria database"}, "values": {"sites": {"Sr1": {"Vzz_1e21_V_per_m2": 2.05, "asymmetry": 0.04, "isotope": "87Sr", "quadrupole_coupling_size_MHz": 15.1, "highest_NQR_line_MHz": 2.51}, "Sr2": {"Vzz_1e21_V_per_m2": 1.27, "asymmetry": 0.08, "isotope": "87Sr", "quadrupole_coupling_size_MHz": 9.4, "highest_NQR_line_MHz": 1.57}, "In1": {"Vzz_1e21_V_per_m2": -2.94, "asymmetry": 0.46, "isotope": "115In", "quadrupole_coupling_size_MHz": 54.9, "highest_NQR_line_MHz": 8.99}, "In2": {"Vzz_1e21_V_per_m2": -2.01, "asymmetry": 0.69, "isotope": "115In", "quadrupole_coupling_size_MHz": 37.5, "highest_NQR_line_MHz": 6.01}, "In3": {"Vzz_1e21_V_per_m2": -2.46, "asymmetry": 0.45, "isotope": "115In", "quadrupole_coupling_size_MHz": 46.0, "highest_NQR_line_MHz": 7.54}, "Ga": {"Vzz_1e21_V_per_m2": -1.4, "asymmetry": 0.34, "Vzz_axis": "at 29° to its shortest bond (to In)", "isotope": "69Ga", "quadrupole_coupling_size_MHz": 5.78, "highest_NQR_line_MHz": 2.94}}}, "ground_state": {"method": "r²SCAN", "program": "dft", "energy_above_hull_meV_per_atom": 46, "magnetic_order": "none"}, "notes_on_the_results": {"notes": ["By Löwdin's projections, Ga's p orbital along the axis of Vzz holds 0.76 electrons, and the two across it 0.72 each on average. These counts move charge from anions to cations, so they compare only between sites with like neighbours, and to about 0.03 electron. In our tests an imbalance of under 0.2 electron followed the gradient poorly.", "At Sr1, Sr2, In1, In2 and In3, a coarser mesh of k-points may change the gradient by up to a quarter, or by 0.04 × 10²¹ V/m² where it is small."]}, "run_times": {"this_property": ["r²SCAN single point with electric field gradients, 2 runs (6 atoms): 21 s (1,215 k-points) and 34 s (2,400 k-points) on 16 vCPUs (AMD EPYC).", "r²SCAN single point (6 atoms, 540 k-points): 42 s on 4 vCPUs (AMD EPYC).", "Together these used 17 vCPU-minutes."]}}